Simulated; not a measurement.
{"formula": "Pm3MgAlS7", "space_group": "P6_3", "property": "refractive index and optical absorption", "method": {"name": "r²SCAN by independent particles, moved to HSE06's gap, without excitons, local fields, phonons or spin–orbit coupling", "program": "our DFT code", "known_error": "We have no test with 4f electrons held in the core, and in our tests on 54 other crystals with direct gaps over 1.2 eV, it missed the refractive index measured below the gap by 3% on average."}, "notes": ["The 4f electrons of Pm are held in the core, so every transition from or to them is missing, and the real crystal can absorb light below these onsets.", "The onsets share the error of HSE06's gap. In our tests on six semiconductors with 4f electrons in the core, HSE06's gap was narrower than the measured one, mostly an edge of absorption, by 0.35 eV on average and by up to 0.6.", "The remaining notes are on the crystal's structure and ground state.", "Pm is calculated as trivalent, with its 4f electrons held in the core, so their moment and levels are left out. Its PAW file is pslibrary's, regenerated with an added f projector that was set by agreement with VASP.", "The gap in r²SCAN is usually too narrow, but the 4f levels that are left out, above all Pr's and Tb's, can really lie inside a wide gap, and make the real one narrower still."], "structure": {"cell": {"a": 9.928, "c": 6.188}, "sites": [["Pm", "6c", 0.1501, 0.379, 0], ["Mg", "2a", 0, 0, 0.3157], ["Al", "2b", "1/3", "2/3", 0.422], ["S", "2b", "1/3", "2/3", 0.7824], ["S", "6c", 0.0966, 0.5749, 0.2726], ["S", "6c", 0.0987, 0.239, 0.5755]], "relaxed_in": "r²SCAN", "starting_structure": "a guess, made by putting other elements into another crystal's structure, and relaxing or resizing it with learned potentials"}, "values": {"refractive_index_at_long_wavelengths": 2.44, "electronic_permittivity": 5.95, "refractive_index_at_589_nm": 2.56, "refractive_index_at_589_nm_by_polarisation": {"across c": 2.56, "along c": 2.55}, "birefringence_at_long_wavelengths": 0.017, "birefringence_at_589_nm": 0.017, "abbe_number": 16, "onset_of_direct_absorption_at_1_per_μm_eV": 3.81, "onset_above_band_gap_eV": 0.35, "onset_of_direct_absorption_at_10_per_μm_eV": 4.03, "direct_absorption_at_589_nm_per_μm": 0, "efficiency_of_an_ideal_solar_cell_0.5_μm_thick_by_direct_absorption_percent": 0.3}, "ground_state": {"method": "r²SCAN", "program": "our DFT code", "energy_above_hull_meV_per_atom": 0, "magnetic_order_without_4f_moments": "none"}, "notes_on_the_results": {"notes": ["Every transition is moved up by 0.59 eV, which makes the least direct gap 3.74 eV, as in HSE06. The band gap in HSE06 is 3.46 eV, and without phonons nothing is absorbed between the two.", "The transition across r²SCAN's least direct gap, at Γ, is weak: its Kane energy 2|p|²/m is 0.20 eV, as a mean over polarisations (0.00 across c and 0.59 along c). Several states lie at each end, and the Kane energy is summed over those at one end. The first transition at that point whose mean Kane energy is 1 eV or more lies 0.84 eV higher.", "Some polarisation reaches 1 per μm at 3.74 eV, and at 3.86 eV all of them do, a spread of 0.11 eV. By axis, it is first reached at 3.86 eV across c and 3.74 eV along c.", "Up to 11 eV, the mean ε₂, smoothed by 0.1 eV, has a peak of 10 at 6.3 eV."]}, "run_times": {"this_property": ["Our DFT code, HSE06 single point with band energies (24 atoms, 36 k-points, bands at 4 k-points): 4.2 min on 32 vCPUs (Intel Xeon).", "Our DFT code, r²SCAN single point with independent-particle optics (24 atoms, 45 k-points, 217 bands, k·p interpolation between the k-points): 4.8 min on 4 vCPUs (Intel Xeon).", "Our DFT code, r²SCAN single point with independent-particle optics (24 atoms, 45 k-points, 1 k-point for the optics, 76 empty bands): 67 s on 4 vCPUs (Intel Xeon).", "Together these used 2.6 vCPU-hours."]}}